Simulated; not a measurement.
{"formula": "Ba3CaGe2O8", "space_group": "P-3m1", "property": "point defect", "of": {"defect": "Ge vacancy"}, "method": {"name": "r²SCAN supercell at one k-point, searched from several starting structures in PBEsol, corrected for its size, and set against HSE06's band edges", "program": "VASP 6.6.1, with our DFT code for the band edges and the permittivity, and pydefect 0.10.1 for the correction"}, "notes": ["Only the nearest neighbours are listed, so longer bonds may be left out.", "The remaining notes are on the crystal's structure and ground state.", "The gap in r²SCAN is typically 20 to 30% too narrow, by our tests."], "caution": "Some of these results are doubtful; see the notes after them.", "structure": {"cell": {"a": 5.895, "c": 7.492}, "sites": [["Ba", "1a", 0, 0, 0], ["Ba", "2d", "1/3", "2/3", 0.3403], ["Ca", "1b", 0, 0, 0.5], ["Ge", "2d", "1/3", "2/3", 0.7861], ["O", "2d", "1/3", "2/3", 0.0158], ["O", "6i", 0.1744, 0.8256, 0.692]], "relaxed_in": "r²SCAN", "starting_structure": "a calculated one from the Alexandria database"}, "values": {"stable_charges": null, "transition_levels": null, "formation_energy_with_fermi_level_at_valence_band_top_eV": null, "formation_energy_with_fermi_level_in_mid_gap_eV": null}, "ground_state": {"method": "r²SCAN", "program": "our DFT code", "energy_above_hull_meV_per_atom": 0, "magnetic_order": "none"}, "notes_on_the_results": {"notes": ["By its imaginary polar vibration the perfect crystal would distort at 0 K, and these numbers are for the undistorted form.", "Charges from +4 to −4 were calculated, in a supercell of 56 atoms whose images lie 9.5 Å apart. There, at one mean-value k-point, away from Γ, VASP relaxed 42 defect structures with PBEsol, and then, with r²SCAN, the best at each charge that the defect held. A relaxation stops, often at its first step in the second functional, once it is predicted to gain under 4 meV more in the first or 8 meV in the second, and that gain is counted. One that runs out of steps may have up to 50 meV left. The size correction (after Kumagai and Oba) uses a static permittivity taken as 13 to 95 by axis. In our DFT code's perturbation theory with r²SCAN a polar vibration is imaginary, at 55i cm⁻¹, so the crystal has no static permittivity of its own, and that vibration is taken as real and very soft.", "The band edges are HSE06's, by our DFT code, 6.0 eV apart. Aligned by the mean electrostatic potential, HSE06's valence-band top lies 0.77 eV below r²SCAN's, and its conduction-band bottom 0.22 eV above r²SCAN's, whose gap is 5.00 eV with the supercell's settings. Unless it is said below, a deep level stays put while those edges move, so its depth changes by that edge's shift.", "The defect's levels aren't settled, since at a charge of +4, −2 and −4 the whole cell rearranged. Started from the same rearrangement, the perfect supercell gains nothing that matters in PBEsol, so the rearrangement is the defect's own, and reaches too far for this cell.", "The study goes on without counting those runs of the defect, so none of the numbers below is settled. That leaves no calculated state at a charge of −4, though one there may be stable. It may lie far lower, so any formation energy below may be far too high, and any charge beyond those that were calculated is a guess. Started from the distortion around one of the defect's states, the perfect supercell falls by 0.10 eV in PBEsol, and each state's energy may hold a gain of that kind. As the Fermi level rises through the gap, the defect's charge goes from +4 to +3, then +2, then +1, then 0, then −1, then −3. (+4/+3) lies 0.45 eV above the valence-band top and 5.54 eV below the conduction-band bottom. (+3/+2) lies 1.22 eV above the valence-band top and 4.77 eV below the conduction-band bottom. (+2/+1) lies 1.93 eV above the valence-band top and 4.06 eV below the conduction-band bottom. (+1/0) lies 2.51 eV above the valence-band top and 3.48 eV below the conduction-band bottom. (0/−1) lies 2.53 eV above the valence-band top and 3.46 eV below the conduction-band bottom. (−1/−3) lies 3.14 eV above the valence-band top and 2.85 eV below the conduction-band bottom. It takes more than one electron at once (negative U), and there the charge −2 lies 0.21 eV higher.", "At a charge of −3, with one unpaired electron and 89% of the atoms' spin on two O, its 4 nearest O (at first 1.72 to 1.77 Å away) move by 0.1 to 0.4 Å outwards. At a charge of −1, with one unpaired electron and 89% of the atoms' spin on three O, one O atom nearby moves 1.5 Å, and then has 1 O at 1.40 Å, while 2 other O atoms move 0.8 Å away from the site. At a charge of 0, one O atom nearby moves 1.3 Å, and then has 1 O at 1.47 Å, while 7 other O atoms move 0.6 to 0.8 Å, and 4 atoms have between them formed 2 O–O bonds of 1.47 to 1.50 Å. At a charge of +1, with one unpaired electron and 80% of the atoms' spin on two O, one O atom nearby moves 1.5 Å, and then has 1 O at 1.38 Å, while 4 other O atoms move 0.7 to 0.9 Å, and 4 atoms have between them formed 2 O–O bonds of 1.38 to 1.46 Å. At a charge of +2, one O atom nearby moves 1.8 Å, into the empty site, and then has 2 O at 1.40 to 1.53 Å, while one other O atom moves 1.1 Å, and 4 atoms have between them formed 3 O–O bonds of 1.40 to 1.53 Å.", "Formation energy, not settled: 3.65 eV with the Fermi level in mid-gap (−2.00 eV at the valence-band top and −5.05 eV at the conduction-band bottom), under the conditions of growth that favour the defect most, with a chemical potential, counted from the element at 0 K, of −4.78 eV for Ge, in equilibrium with O₂ gas at 1000 K and 1 bar, solid Ba₂GeO₄ from the Materials Project and solid CaO from the Materials Project. Under the conditions that favour it least, it costs 4.78 eV more. Where the energy is below zero, the defect would form until it had moved the Fermi level.", "At a charge of −2 the defect can capture an electron from the conduction-band bottom, which frees 3.06 eV. Its luminescence isn't settled, since its levels aren't, so these numbers are only for information. The atoms then move, by 8.3 amu^½ Å in mass-weighted distance, and give 3.63 eV to phonons, which is more than that, so it gives off no light. Of that relaxation, 0.25 eV is the correction for the cell's size, mostly for the ions' polarisation beyond it. The motion and its forces are only those within the cell. By the forces that set off that motion, the phonons' mean energy is 39 meV, and so the Huang–Rhys factor is 93. The two states' parabolas cross 0.02 eV up, which is the classical barrier to capture without light. Any error in HSE06's gap passes into these energies. This capture is at the level (−2/−3), 2.93 eV above the valence-band top and 3.06 eV below the conduction-band bottom. That isn't among the levels above, since the state at a charge of −2 misses being stable by 0.21 eV where it comes nearest. In that state, one Ba atom nearby moves 1.0 Å towards the site, and then has 6 O at 2.57 to 2.97 Å, while 2 other Ba atoms move 0.8 Å towards the site, and two O have formed a bond of 1.49 Å.", "At a charge of +4, +3, 0, −2 and −4 at least one starting structure didn't settle, or rearranged the whole cell, and is left out. At a charge of −2 or above, the vacancy's holes can bond the anions around it in many ways. So further starting structures brought those anions together, or moved one towards the empty site. The most promising new structures, if any, were also relaxed in r²SCAN, and count where it finds them clearly lower. A still lower one isn't ruled out.", "These further numbers aren't settled. States at a charge of +4, −2 and −4 aren't counted, since the whole cell rearranged. If they are counted, then by r²SCAN's own states, at +4, +3, +2, +1, 0, −1, −2, −3 and −4, (+4/+3) lies 0.97 eV above the valence-band top, (0/−2) lies 2.51 eV above the valence-band top and (−2/−4) lies 2.69 eV below the conduction-band bottom. The formation energy in mid-gap is then 3.14 eV, under the conditions of growth that favour the defect most."], "on_the_method": {"known_error": "This sort of defect wasn't checked systematically, but donors' levels deeper than 0.1 eV were 0.4 eV from measured ones on average, and anion vacancies' 0.6 eV; formation energies were 0.5 eV off for Schottky and Frenkel pairs, nearly all in halides, and a like calculation of neutral oxygen vacancies was 0.8 eV off."}}, "run_times": {"this_property": ["Our DFT code, r²SCAN single point (14 atoms, 48 k-points): 6 s on 4 vCPUs (AMD EPYC).", "Our DFT code, HSE06 single point with band energies (14 atoms, 36 k-points, bands at 1 k-point): 33 s on 16 vCPUs (AMD EPYC).", "Our DFT code, r²SCAN single point with band energies (14 atoms, 100 k-points, bands at 4 k-points): 10 s on 4 vCPUs (AMD EPYC).", "Our DFT code, r²SCAN DFPT Γ-point phonons, permittivity and Born charges with their ground state (14 atoms, 48 k-points, further k-points of its own for the field's response): 26 s on 16 vCPUs (AMD EPYC).", "pydefect, finite-size charge corrections, 59 runs: 2 to 6 s each on 4 vCPUs, summing to 3.2 min.", "Its runs, timed or not, include those on the perfect crystal, and any on an element, but not those behind its hull of competing phases."]}}